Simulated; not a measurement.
{"formula": "Ca3InN3", "space_group": "P2_1/c", "property": "electric field gradients and quadrupole couplings", "method": {"name": "r²SCAN", "program": "dft", "known_error": "In our tests on 74 crystals, 83 quadrupole couplings of various elements lay typically 10% from the measured ones, and within 25% four times in five, though small ones can be far off."}, "notes": ["The gradients are for atoms at rest. Vzz is the tensor's principal value of largest size. A coupling is the size of eQVzz/h, for the isotope's tabulated quadrupole moment Q (Stone, IAEA, INDC(NDS)-0833, 2021). A site's number counts its element's sites in the structure's order.", "Spin–orbit coupling is left out, which can move the gradients at and beside In. In our tests it moved some heavy elements' by next to nothing, and Bi's in Bi₂Se₃ by over half.", "The remaining notes are on the crystal's structure and ground state.", "The gap in r²SCAN is typically 20 to 30% too narrow, by our tests."], "caution": "Some of these results are doubtful; see the notes after them.", "structure": {"cell": {"a": 7.11, "b": 6.121, "c": 10.67, "beta": 89.69}, "sites": [["Ca", "4e", 0.1274, 0.1658, 0.1691], ["Ca", "4e", 0.3581, 0.7716, 0.8188], ["Ca", "4e", 0.4008, 0.2565, 0.9373], ["In", "4e", 0.148, 0.6373, 0.065], ["N", "4e", 0.1181, -0.0046, 0.3673], ["N", "4e", 0.2883, 0.5667, 0.5277], ["N", "4e", 0.3721, 0.06, 0.6579]], "relaxed_in": "r²SCAN", "starting_structure": "a guess, made by putting other elements into another crystal's structure, and relaxing or resizing it with learned potentials"}, "values": {"sites": {"Ca1": {"Vzz_1e21_V_per_m2": 3.37, "asymmetry": 0.32, "isotope": "43Ca", "quadrupole_coupling_size_MHz": 3.32, "highest_NQR_line_MHz": 0.705}, "Ca2": {"Vzz_1e21_V_per_m2": 3.26, "asymmetry": 0.85, "isotope": "43Ca", "quadrupole_coupling_size_MHz": 3.22, "highest_NQR_line_MHz": 0.636}, "Ca3": {"Vzz_1e21_V_per_m2": 4.57, "asymmetry": 0.61, "isotope": "43Ca", "quadrupole_coupling_size_MHz": 4.5, "highest_NQR_line_MHz": 0.928}, "In": {"Vzz_1e21_V_per_m2": -13.7, "asymmetry": 0.61, "Vzz_axis": "towards a neighbouring N", "isotope": "115In", "quadrupole_coupling_size_MHz": 256, "highest_NQR_line_MHz": 41.4}, "N1": {"Vzz_1e21_V_per_m2": 2.6, "asymmetry": 0.9, "isotope": "14N", "quadrupole_coupling_size_MHz": 1.28, "highest_NQR_line_MHz": 1.25}, "N2": {"Vzz_1e21_V_per_m2": 3.98, "asymmetry": 0.91, "isotope": "14N", "quadrupole_coupling_size_MHz": 1.97, "highest_NQR_line_MHz": 1.93}, "N3": {"Vzz_1e21_V_per_m2": 3.05, "asymmetry": 0.73, "isotope": "14N", "quadrupole_coupling_size_MHz": 1.51, "highest_NQR_line_MHz": 1.41}}}, "ground_state": {"method": "r²SCAN", "program": "dft", "energy_above_hull_meV_per_atom": 51, "magnetic_order": "none"}, "notes_on_the_results": {"notes": ["By Löwdin's projections, In's p orbital along the axis of Vzz holds 0.54 electrons, and the two across it 0.53 each on average. These counts move charge from anions to cations, so they compare only between sites with like neighbours, and to about 0.03 electron. In our tests an imbalance of under 0.2 electron followed the gradient poorly.", "Where the asymmetry is near 1, Vzz's sign and axis say little.", "The remaining notes are on the crystal's structure and ground state.", "The crystal's relaxation moved far from the starting structure.", "Learned potentials relaxed some other structures of this formula and put them higher, and DFT didn't calculate them, so one may still be lower."]}, "run_times": {"this_property": ["r²SCAN single point with electric field gradients (28 atoms, 90 k-points): 17 s on 16 vCPUs (Intel Xeon).", "r²SCAN single point (28 atoms, 90 k-points): 25 s on 16 vCPUs (Intel Xeon).", "Together these used 11 vCPU-minutes."]}}